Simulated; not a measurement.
{"material": "amorphous As₄₂Ge₁₃Se₄₅", "nominal_atomic_percent": {"As": 42.0, "Ge": 13.0, "Se": 45.0}, "how_its_cells_were_made": "A learned potential (a NEP) cooled 6 melts of about 100 atoms (starting temperature 1200 K) at 0.7 K/ps, under 0.3 GPa, and another, PET-MAD, annealed them. VASP, in r²SCAN+rVV10 without spin, then relaxed each glass's atoms and volume at 0 K. The melts were cooled under a load, which was chosen to bring six trial glasses near their measured densities. So fast a quench leaves more disorder than a real glass has, and the composition may really crystallise or unmix.", "cells": 6, "density": {"method": "The volume that VASP's r²SCAN+rVV10 gave after the learned potential's quench.", "known_error": "It was about 4% under the measured density in 32 chalcogenide glasses and films.", "g_per_cm3": 4.45}, "thermal_conductivity": {"method": "Calculated by the harmonic theory of Allen and Feldman, in r²SCAN+rVV10 without spin, by our plane-wave PAW DFT code. That relaxed each cell's atoms again at its volume, to 0.003 eV/Å, and found its force constants by perturbation theory, at 300 eV and Γ. They were interpolated to 4×4×4 wavevectors, with the long-ranged forces of the Born charges. Those forces are left out in cells 2, 5 and 6, where the filled and empty levels at that k-point, which may be a defect's, lie within 0.5 eV, and the levels there are smeared by 0.05 eV. A mode's diffusivity sums its couplings to the others by the heat flux, and we gave that sum's delta function a Gaussian's standard deviation of 0.41 to 0.43 meV, which is four spacings of the lower half of the modes. The modes have Bose–Einstein statistics, and the structure is frozen at every temperature. Anharmonicity, the long free paths of sound waves, any electrons' heat and a film's interfaces are left out.", "known_error": "It usually reads low, and it failed its check on changes. For about 35 chalcogenide glasses and films at room temperature, it gave a median of about 0.75 of the measured value, and 0.6 to 1.15 for eight in ten. Most bulk selenides read about 0.7, as did Ge₂Sb₂Te₅, the best-measured film, while one laboratory's films and two Te-rich glasses mostly read high. It followed the changes among bulk Ge–Ga–Se glasses, but among like tellurides it did worse than assuming none. Other temperatures are unchecked, and many such glasses soften or crystallise below 600 K.", "numerical_tests": "In tests on about ten chalcogenide cells, another k-point moved the value at 300 K by up to 4%, and the recommended 500 eV by about 1% at most. Leaving out the Born charges' forces lowered it by 2 to 6%. VASP's force constants, with our own sum, gave 7% more in one cell. Twice the atoms moved GeSe₂'s by −1 ± 3%.", "cautions": ["Some of these results are doubtful; see the notes after them."], "at_300_k_w_per_m_k": 0.153, "its_standard_error_over_the_cells": 0.005, "by_cell_at_300_k_w_per_m_k": {"1": 0.154, "2": 0.166, "3": 0.135, "4": 0.143, "5": 0.164, "6": 0.155}, "thermal_diffusivity_at_300_k_mm2_per_s": 0.111, "by_temperature_w_per_m_k": {"100 K": 0.137, "150 K": 0.146, "200 K": 0.15, "250 K": 0.152, "300 K": 0.153, "400 K": 0.154, "500 K": 0.155, "600 K": 0.155}, "notes_on_the_results": {"cautions": ["In cells 3 and 5, some interpolated modes away from Γ are imaginary, and are left out."]}}, "minimum_thermal_conductivity": {"method": "Cahill and Pohl's formula, for comparison, with the speeds of sound from Voigt's averages of VASP's r²SCAN+rVV10 elastic constants. For those a learned potential proposed how the ions follow a strain.", "known_error": "It reads high. For about 35 chalcogenides, the value at 300 K was a median 1.3 times the measured one, and 1.1 to 2.1 for eight in ten. Such cells' Young's moduli average about 14% under the measured ones, so the speeds are probably a little low.", "longitudinal_and_transverse_speeds_km_per_s": [2.28, 1.23], "at_300_k_w_per_m_k": 0.28, "at_high_temperature_w_per_m_k": 0.28}, "thermodynamics": {"method": "Our harmonic sums over the same r²SCAN+rVV10 modes of our DFT code, at constant volume.", "known_error": "They weren't checked against measurements. They leave out anharmonicity, expansion, the glass transition and the configurational entropy.", "heat_capacity_j_per_g_k": {"100 K": 0.22, "150 K": 0.267, "200 K": 0.289, "250 K": 0.302, "300 K": 0.309, "400 K": 0.316, "500 K": 0.32, "600 K": 0.322}, "vibrational_entropy_at_300_k_j_per_k_and_mole_of_atoms": 39.9, "zero_point_energy_mev_per_atom": 27.8}, "vibrations": {"method": "Our sums over the same harmonic r²SCAN+rVV10 modes and Allen–Feldman diffusivities of our DFT code, with the cells pooled. A participation ratio is 1 where all atoms share a mode's energy equally.", "known_error": "They weren't checked against measurements. In four cells of various glasses, VASP's wavenumbers agreed within about 5 cm⁻¹ (root mean square). So small a cell describes the lowest band poorly, and overstates a localised mode's participation ratio.", "columns": ["per cent of the modes", "their mean diffusivity in mm²/s", "per cent of the conductivity at 300 K", "their mean participation ratio at Γ", "per cent of the infrared intensity at Γ, by the Born charges of cells 1, 3 and 4"], "by_wavenumber_per_cm": {"0 to 20": [2.4, 0.489, 11.3, 0.39, 0.2], "20 to 40": [7.6, 0.305, 22.0, 0.46, 0.6], "40 to 60": [9.4, 0.219, 19.5, 0.45, 1.2], "60 to 80": [10.2, 0.169, 16.2, 0.46, 2.3], "80 to 100": [9.5, 0.129, 11.5, 0.44, 3.1], "100 to 120": [8.2, 0.099, 7.5, 0.41, 2.9], "120 to 140": [6.0, 0.056, 3.1, 0.31, 1.9], "140 to 160": [2.6, 0.021, 0.5, 0.14, 2.7], "160 to 180": [1.6, 0.013, 0.2, 0.09, 1.2], "180 to 200": [3.8, 0.011, 0.4, 0.09, 4.1], "200 to 220": [6.5, 0.015, 0.9, 0.11, 14.2], "220 to 240": [9.4, 0.026, 2.1, 0.18, 22.5], "240 to 260": [10.2, 0.032, 2.8, 0.22, 19.4], "260 to 280": [7.0, 0.025, 1.5, 0.16, 12.6], "280 to 300": [4.4, 0.015, 0.5, 0.1, 8.8], "300 to 320": [1.0, 0.003, 0.0, 0.05, 2.3], "320 to 340": [0.1, 0.0, 0.0, 0.04, 0.1]}}, "dielectric_response": {"method": "Perturbation theory in r²SCAN+rVV10 by our DFT code, on one shifted k-point, with the ions' part from the harmonic modes at Γ. One soft mode can dominate that part in a cell, so these are medians over cells 1, 3 and 4.", "known_error": "These weren't checked against measurements, and defect levels in a quenched cell's gap can inflate them. In 99 chalcogenide cells the electronic constant was a median 6% above that of a method in VASP, and the static one 9%. In cell 3, the program warned that the k-points may be too few for this response.", "electronic_dielectric_constant": 8.17, "static_dielectric_constant": 11.8, "mean_born_charges_e": {"As": 0.64, "Ge": 2.29, "Se": -1.26}}, "run_times": ["r²SCAN+rVV10 relaxation, perturbation theory with a field and Allen–Feldman sums in our DFT code, 3 runs (100 atoms): 995 to 1,129 s each on 16 vCPUs (AMD EPYC).", "r²SCAN+rVV10 relaxation, perturbation theory and Allen–Feldman sums in our DFT code, 3 runs (100 atoms): 786 to 1,061 s each on 16 vCPUs (AMD EPYC)."]}